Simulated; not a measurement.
{"formula": "Sr2GaNbO6", "space_group": "I4/m", "property": "point defect", "of": {"defect": "O vacancy", "site": ["O", "4e", 0, 0, 0.2501]}, "method": {"name": "r²SCAN supercell at one k-point, searched from several starting structures in PBEsol, corrected for its size, and set against HSE06's band edges", "program": "VASP 6.6.1, with our DFT code for the band edges and the permittivity, and pydefect 0.10.1 for the correction", "known_error": "Seven anion vacancies' levels were 0.6 eV from measured ones on average; formation energies were 0.5 eV off for Schottky and Frenkel pairs, nearly all in halides, and a like calculation of neutral oxygen vacancies was 0.8 eV off."}, "notes": ["The remaining notes are on the crystal's structure and ground state.", "In a wide-gap oxide of Ti, V, Nb, Ta, Mo or W, the gap in r²SCAN is typically 0 to 15% below the measured edge of absorption, by our tests."], "structure": {"cell": {"a": 5.562, "c": 7.929}, "sites": [["Sr", "4d", 0, 0.5, 0.25], ["Ga", "2a", 0, 0, 0], ["Nb", "2b", 0, 0, 0.5], ["O", "4e", 0, 0, 0.2501], ["O", "8h", 0.2218, 0.2779, 0]], "relaxed_in": "r²SCAN", "starting_structure": "a calculated one from the Materials Cloud three-dimensional crystals database, as copied in the data set Massive Atomic Diversity"}, "values": {"host_band_gap_eV": 4.96, "stable_charges": [2, 0, -1, -2], "further_charges_may_be_stable": true, "transition_levels": [{"charges": "+2/0", "above_valence_band_eV": 3.49, "below_conduction_band_eV": 1.47}, {"charges": "0/-1", "above_valence_band_eV": 4.16, "below_conduction_band_eV": 0.79}, {"charges": "-1/-2", "above_valence_band_eV": 4.47, "below_conduction_band_eV": 0.48}], "formation_energy_with_fermi_level_at_valence_band_top_eV": {"+2": -4.92, "+1": -1.39, "0": 2.06, "-1": 6.22, "-2": 10.7, "-3": 15.76, "-4": 21.01}, "formation_energy_with_fermi_level_in_mid_gap_eV": 0.04, "growth_for_these_energies": {"favours_the_defect": "most", "chemical_potentials_from_elements_at_0_K_eV": {"O": -3.9}, "in_equilibrium_with": ["solid Sr₅Nb₄O₁₅ from the Materials Project", "solid SrGa₄ from the Materials Project", "solid Sr₄Nb₂O₉ from the Materials Project"]}, "opposite_growth": {"chemical_potentials_from_elements_at_0_K_eV": {"O": -1.1}, "in_equilibrium_with": ["O₂ gas at 1000 K and 1 bar"], "adds_to_formation_energy_eV": 2.8}, "unpaired_electrons": {"+2": 0, "0": 0, "-1": 1, "-2": 2}, "capture_of_a_carrier": {"charge_before": 0, "captures": "hole", "zero_phonon_line_eV": 3.45, "relaxation_energy_eV": 1.62, "mean_phonon_energy_meV": 44, "huang_rhys_factor": 37.3, "classical_barrier_to_nonradiative_capture_eV": 0.51, "emission_peak_if_radiative_eV": 1.83, "emission_width_at_300_K_eV": 0.75}}, "ground_state": {"method": "r²SCAN", "program": "our DFT code", "energy_above_hull_meV_per_atom": 0, "magnetic_order": "none"}, "notes_on_the_results": {"notes": ["Charges from +2 to −4 were calculated, in a supercell of 60 atoms whose images lie 9.6 Å apart. There, at one mean-value k-point, away from Γ, VASP relaxed 23 defect structures with PBEsol, and then, with r²SCAN, the best at each charge that the defect held. A relaxation stops, often at its first step in the second functional, once it is predicted to gain under 4 meV more in the first or 8 meV in the second, and that gain is counted. One that runs out of steps may have up to 50 meV left. The size correction (after Kumagai and Oba) uses a static permittivity of 28 to 31 by axis. Of two sites it is on the one that is lowest at a charge of +2, by 0.04 eV in PBEsol. Its other charges were started only there, and on another site its levels may differ.", "Aligned by the mean electrostatic potential, HSE06's valence-band top lies 0.75 eV below r²SCAN's, and its conduction-band bottom 0.35 eV above r²SCAN's, whose gap is 3.86 eV with the supercell's settings. Unless it is said below, a deep level stays put while those edges move, so its depth changes by that edge's shift.", "The level (+2/0) takes more than one electron at once, but there the charge +1 lies 0.04 eV higher, so near that a negative U isn't shown.", "At a charge of +2, its nearest Ga (at first 1.98 Å away) moves about 0.15 Å outwards, and its nearest Nb (at first 1.98 Å away) moves about 0.15 Å outwards. At a charge of 0, its nearest Ga (at first 1.98 Å away) moves about 0.6 Å inwards, and its nearest Nb (at first 1.98 Å away) moves by under 0.05 Å on average. At a charge of −1, with one unpaired electron and 78% of the atoms' spin on one Nb, its nearest Ga (at first 1.98 Å away) moves about 0.65 Å inwards, and its nearest Nb (at first 1.98 Å away) moves about 0.15 Å inwards. At a charge of −2, with two unpaired electrons and 81% of the atoms' spin on one Nb, its nearest Ga (at first 1.98 Å away) moves about 0.7 Å inwards, and its nearest Nb (at first 1.98 Å away) moves about 0.3 Å inwards.", "At a charge of 0 the defect can capture a hole from the valence-band top, which frees 3.45 eV. The atoms then move, by 4.9 amu^½ Å in mass-weighted distance, and give 1.62 eV to phonons, so the emission peaks at 1.83 eV. Of that relaxation, 0.42 eV is the correction for the cell's size, mostly for the ions' polarisation beyond it. The motion and its forces are only those within the cell. By the forces that set off that motion, the phonons' mean energy is 44 meV, and so the Huang–Rhys factor is 37. That makes the band 0.63 eV wide at half its height in the cold, and 0.75 eV at 300 K. The two states' parabolas cross 0.51 eV up, which is the classical barrier to capture without light. Any error in HSE06's gap passes into these energies. This capture is at the level (+1/0), 3.45 eV above the valence-band top and 1.51 eV below the conduction-band bottom. That isn't among the levels above, since the state at a charge of +1 misses being stable by 0.04 eV where it comes nearest. In that state, with one unpaired electron and 39% of the atoms' spin on one Nb and one Ga, its nearest Ga (at first 1.98 Å away) moves by under 0.05 Å on average, and its nearest Nb (at first 1.98 Å away) moves about 0.1 Å outwards. Stiff modes rule the phonons' mean energy, so the Huang–Rhys factor is a lower bound. The hole is taken from its band's edge, though by this method it first traps itself in this crystal, by 0.39 eV, which would lower the zero-phonon line by as much. In our tests in GaN, this method's emission peaks were 0.15 to 0.9 eV too low.", "O₂ is taken as no richer than at 1000 K and 1 bar, and all else is at 0 K. With the Fermi level less than 2.46 eV above the valence-band top its energy is below zero, so it would form until it had pushed the Fermi level back.", "At a charge of −3, where it isn't stable, the last carriers may be the band's own, which only so small a cell holds near the defect. By this method, the last electron at a charge of −2 is bound hardly more deeply, if at all, than one that traps itself in the perfect crystal, which gains 0.55 eV with its self-interaction avoided. So it may belong or pass to the host, and that charge may not be stable. Each charge's spin was chosen at a k-point that splits degenerate levels, and in PBEsol unless another came close there, so a higher one may be the true one. In such a compound of Nb, HSE06's gap may be too wide as well as too narrow, and the levels' depths err with it. The edges' error also passes into the formation energies of charged states, and of those with a shallow or localised carrier."]}, "run_times": {"this_property": ["Our DFT code, r²SCAN single point (10 atoms, 4×4×4 k-mesh): 7 s on 4 vCPUs (AMD EPYC).", "Our DFT code, HSE06 single point with band energies (10 atoms, 4×4×4 k-mesh, bands at 4 k-points): 27 s on 16 vCPUs (AMD EPYC).", "Our DFT code, r²SCAN single point with band energies (10 atoms, 6×6×6 k-mesh, bands at 4 k-points): 10 s on 4 vCPUs (AMD EPYC).", "Our DFT code, r²SCAN DFPT Γ-point phonons, permittivity and Born charges with their ground state (10 atoms, 4×4×4 k-mesh, further k-points of its own for the field's response): 14 s on 16 vCPUs (AMD EPYC).", "pydefect, finite-size charge corrections, 28 runs: 2 to 3 s each on 4 vCPUs, summing to 64 s.", "Its runs, timed or not, include those on the perfect crystal, and any on an element, but not those behind its hull of competing phases."]}}